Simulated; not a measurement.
{"formula": "Ba2Ce3O8", "space_group": "C2/m", "property": "refractive index and optical absorption", "method": {"name": "r²SCAN by independent particles, moved to HSE06's gap, without excitons, local fields, phonons or spin–orbit coupling", "program": "dft", "known_error": "In our tests on 54 crystals with direct gaps over 1.2 eV, it missed the refractive index measured below the gap by 3% on average, while Abbe numbers were about a quarter too high, and absorption near the edge was often only half the measured."}, "notes": ["r²SCAN misplaces the f levels of Ce, so the transitions from or to them are unreliable.", "The onsets share the error of HSE06's gap. In our three tests on gaps that end in an empty f level, HSE06 without spin–orbit coupling lay 0 to 1.1 eV above the measured optical gap.", "Coordinates of k are in the reciprocal axes of the conventional cell.", "The remaining notes are on the crystal's structure and ground state.", "The gap in r²SCAN is typically 20 to 30% too narrow, by our tests."], "caution": "Some of these results are doubtful; see the notes after them.", "values": {"refractive_index_at_long_wavelengths": 1.94, "electronic_permittivity": 3.78, "refractive_index_at_589_nm": 1.99, "refractive_index_at_589_nm_by_polarisation": {"perpendicular to the bc plane": 1.89, "along c": 2.03, "along b": 2.06}, "birefringence_at_long_wavelengths": 0.146, "birefringence_at_589_nm": 0.166, "abbe_number": 25, "onset_of_direct_absorption_at_1_per_μm_eV": 4.45, "onset_above_band_gap_eV": 0.15, "onset_of_direct_absorption_at_10_per_μm_eV": 4.59, "direct_absorption_at_589_nm_per_μm": 0, "efficiency_of_an_ideal_solar_cell_0.5_μm_thick_by_direct_absorption_percent": 0.0}, "structure": {"cell": {"a": 12.433, "b": 7.191, "c": 6.015, "beta": 111.95}, "sites": [["Ba", "4i", 0.288, 0, 0.8487], ["Ce", "2a", 0, 0, 0], ["Ce", "4h", 0, 0.2588, 0.5], ["O", "4i", 0.093, 0, 0.4097], ["O", "4i", 0.4014, 0, 0.5495], ["O", "8j", 0.1041, 0.211, 0.8895]], "relaxed_in": "r²SCAN", "starting_structure": "a calculated one from the Alexandria database"}, "ground_state": {"method": "r²SCAN", "program": "dft", "energy_above_hull_meV_per_atom": 89, "magnetic_order": "none"}, "notes_on_the_results": {"notes": ["Every transition is moved up by 1.64 eV, which makes the least direct gap 4.32 eV, as in HSE06. That is also its band gap, to within 0.02 eV.", "The transition across r²SCAN's least direct gap, at a point near k = (0, 0.32, 0), is forbidden or nearly so: its Kane energy 2|p|²/m is under 0.01 eV. No transition at that point up to 3.0 eV higher has a mean Kane energy of 1 eV.", "The polarisations' onsets lie close together: their spread, from where one reaches 1 per μm to where all do, is 0.08 eV.", "Up to 11 eV, the mean ε₂, smoothed by 0.1 eV, has peaks of 3.3 at 5.4 eV, 3.6 at 6.3 eV and 2.6 at 7.7 eV.", "Spin–orbit coupling, which is left out, narrows the least direct gap by 0.14 eV, and may move the onsets by as much."]}, "run_times": {"this_property": ["HSE06 single point with band energies (13 atoms, 48 k-points, bands at 9 k-points): 3.2 min on 16 vCPUs (Intel Xeon).", "r²SCAN single point with independent-particle optics (13 atoms, 64 k-points, 147 bands, k·p interpolation between the k-points): 90 s on 4 vCPUs (Intel Xeon).", "r²SCAN single point with independent-particle optics (13 atoms, 64 k-points, 1 k-point for the optics, 70 empty bands): 27 s on 4 vCPUs (Intel Xeon).", "Together these used 59 vCPU-minutes."]}}